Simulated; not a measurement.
{"formula": "V(PO4)(OH)", "space_group": "P-1", "property": "Bader charges", "method": {"name": "r²SCAN+U (U = 1 eV on V), with Bader's analysis of the density", "program": "our DFT code", "known_error": "In our tests on over 100 crystals, our DFT code's and VASP's mean charges of an element differed by 0.01 e in the median, and by about 0.3 e at most, in perchlorates, where our DFT code's match a calculation with all the electrons."}, "notes": ["Sites are numbered by element in the order of the structure's list, and are given only where an element's atoms differ by 0.05 e or more.", "A Bader charge is not an oxidation state: in a salt it's usually smaller, and in an alloy it also counts how the atoms share the space.", "Our own script averages the atoms' charges, and gives any maximum of the density on a bond between two like atoms of a non-metal or metalloid to those atoms.", "The remaining notes are on the crystal's structure and ground state.", "r²SCAN+U can choose the wrong magnetic order, or give one to a crystal that really has none.", "A U can give moments to a compound with one d electron that really has none, as it does the metal SrVO₃, and VO₂, whose ions really pair."], "structure": {"cell": {"a": 5.151, "b": 5.174, "c": 7.226, "alpha": 106.11, "beta": 108.19, "gamma": 99.36}, "sites": [["V", "1a", 0, 0, 0], ["V", "1b", 0, 0, 0.5], ["H", "2i", 0.3289, 0.9606, 0.3142], ["P", "2i", 0.3271, 0.6637, 0.7665], ["O", "2i", 0.1195, 0.6935, 0.8794], ["O", "2i", 0.1251, 0.9436, 0.2673], ["O", "2i", 0.2568, 0.3569, 0.6288], ["O", "2i", 0.2991, 0.8467, 0.6288], ["O", "2i", 0.3687, 0.2464, 0.0758]], "relaxed_in": "r²SCAN+U (U = 1 eV on V)", "starting_structure": "a calculated one from the Materials Project"}, "values": {"mean_charges_e": {"V": 2.33, "H": 0.63, "P": 3.9, "O": -1.37}, "charges_of_unlike_sites_e": {"O1": -1.4, "O2": -1.16, "O3": -1.41, "O4": -1.45, "O5": -1.44}, "mean_basin_volumes_Å3": {"V": 6.7, "H": 1.9, "P": 2.7, "O": 14.6}}, "ground_state": {"method": "r²SCAN+U", "program": "our DFT code", "energy_above_hull_meV_per_atom": 11, "magnetic_order": "ferromagnetic"}, "notes_on_the_results": {"notes": ["The remaining notes are on the crystal's structure and ground state.", "The crystal lies 11 meV per atom above another structure of this formula, one from OQMD in space group P-1 too but with its atoms arranged differently."]}, "run_times": {"this_property": ["Our DFT code, r²SCAN+U single point with Bader charges (16 atoms, 300 k-points, spin-polarised): 27 s on 16 vCPUs (AMD EPYC)."]}}